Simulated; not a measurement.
{"formula": "Pd5Zn3", "space_group": "Cmmm", "property": "Bader charges", "method": {"name": "r²SCAN, with Bader's analysis of the density", "program": "our DFT code", "known_error": "In our tests on over 100 crystals, our DFT code's and VASP's mean charges of an element differed by 0.01 e in the median, and by about 0.3 e at most, in perchlorates, where our DFT code's match a calculation with all the electrons."}, "notes": ["Sites are numbered by element in the order of the structure's list, and are given only where an element's atoms differ by 0.05 e or more.", "A Bader charge is not an oxidation state: in a salt it's usually smaller, and in an alloy it also counts how the atoms share the space.", "Our own script averages the atoms' charges, and gives any maximum of the density on a bond between two like atoms of a non-metal or metalloid to those atoms.", "Electrons between the atoms, as in an electride, count as an atom's unless the density has a maximum there."], "values": {"mean_charges_e": {"Pd": -0.31, "Zn": 0.52}, "charges_of_unlike_sites_e": {"Pd1": -0.24, "Pd2": -0.32, "Pd3": -0.34}, "mean_basin_volumes_Å3": {"Pd": 16.1, "Zn": 11.2}}, "structure": {"cell": {"a": 6.804, "b": 8.23, "c": 4.074}, "sites": [["Pd", "2a", 0, 0, 0], ["Pd", "4e", 0.25, 0.25, 0], ["Pd", "4h", 0.2789, 0, 0.5], ["Zn", "2b", 0.5, 0, 0], ["Zn", "4j", 0, 0.2263, 0.5]], "relaxed_in": "r²SCAN", "starting_structure": "a calculated one from the Alexandria database"}, "ground_state": {"method": "r²SCAN", "program": "our DFT code", "energy_above_hull_meV_per_atom": 17, "magnetic_order": "none"}, "notes_on_the_results": {"notes": ["The remaining notes are on the crystal's structure and ground state.", "The crystal lies 17 meV per atom above another structure of this formula, one built by analogy with a form of Mg₃Pd₅, in space group Pbam."]}, "run_times": {"this_property": ["Our DFT code, r²SCAN single point with Bader charges (8 atoms, 720 k-points): 61 s on 4 vCPUs (Intel Xeon)."]}}